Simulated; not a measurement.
{"formula": "KGaTe3", "space_group": "P1", "property": "refractive index and optical absorption", "method": {"name": "r²SCAN+rVV10 by independent particles, moved to HSE06's gap, without excitons, local fields, phonons or spin–orbit coupling", "program": "dft", "known_error": "In our tests on 54 crystals with direct gaps over 1.2 eV, it missed the refractive index measured below the gap by 3% on average, while Abbe numbers were about a quarter too high, and absorption near the edge was often only half the measured."}, "notes": ["Local fields, which are strong in a molecule or a molecular ion, would lower the index most along its bonds, and can halve the birefringence. If p, d or f levels of Te form a band edge, spin–orbit coupling mixes them, which can brighten a weak or forbidden transition, though not one that parity forbids.", "The onsets share the error of HSE06's gap. In our tests on 150 semiconductors to which it gave 1 to 4 eV, HSE06 missed the measured gap by 0.3 eV on average, and was up to about 1 eV too narrow in ionic ones.", "Coordinates of k are in the reciprocal axes of the conventional cell.", "The remaining notes are on the crystal's structure and ground state.", "The gap in r²SCAN+rVV10 is typically 20 to 30% too narrow, by our tests."], "structure": {"cell": {"a": 7.352, "b": 7.879, "c": 7.809, "alpha": 60.1, "beta": 75.02, "gamma": 86.83}, "sites": [["K", "1a", 0, 0, 0], ["K", "1a", 0.3565, 0.6208, 0.7067], ["Ga", "1a", 0.3511, 0.2445, 0.3665], ["Ga", "1a", 0.8267, 0.2677, 0.4543], ["Te", "1a", 0.0658, 1.0082, 0.4591], ["Te", "1a", 0.2819, 0.6125, 0.2565], ["Te", "1a", 0.4936, 0.0895, 0.6822], ["Te", "1a", 0.609, 0.2741, 0.0442], ["Te", "1a", 0.8433, 0.5176, 0.0696], ["Te", "1a", 0.9486, 0.4897, 0.5703]], "relaxed_in": "r²SCAN+rVV10", "starting_structure": "a calculated one from the Alexandria database"}, "values": {"refractive_index_at_long_wavelengths": 2.56, "electronic_permittivity": 6.55, "refractive_index_at_589_nm": 3.0, "refractive_index_at_589_nm_by_polarisation": {"at 43° from b": 2.65, "at 25° from c": 2.98, "at 45° from a": 3.32}, "birefringence_at_long_wavelengths": 0.425, "birefringence_at_589_nm": 0.668, "abbe_number": null, "onset_of_direct_absorption_at_1_per_μm_eV": 2.18, "onset_above_band_gap_eV": 0.15, "onset_of_direct_absorption_at_10_per_μm_eV": 2.57, "direct_absorption_at_589_nm_per_μm": 0, "efficiency_of_an_ideal_solar_cell_0.5_μm_thick_by_direct_absorption_percent": 17.5}, "ground_state": {"method": "r²SCAN+rVV10", "program": "dft", "energy_above_hull_meV_per_atom": 48, "magnetic_order": "none"}, "notes_on_the_results": {"notes": ["Every transition is moved up by 0.51 eV, which makes the least direct gap 2.13 eV, as in HSE06. The band gap in HSE06 is 2.02 eV, and without phonons nothing is absorbed between the two.", "The transition across r²SCAN+rVV10's least direct gap, at the zone-boundary point k = (0, 0.5, 0), is weak: its Kane energy 2|p|²/m is 0.10 eV, as a mean over polarisations. The first transition at that point whose mean Kane energy is 1 eV or more lies 0.79 eV higher.", "The polarisations' onsets lie close together: their spread, from where one reaches 1 per μm to where all do, is 0.06 eV.", "Up to 9 eV, the mean ε₂, smoothed by 0.1 eV, has peaks of 7.6 at 3.8 eV and 9.1 at 6.1 eV.", "The mean index rises by 0.3408 from 656 to 486 nm, for an Abbe number of 5.9, which doesn't count, since the crystal absorbs at or near those wavelengths.", "Sunlight (AM1.5G) offers 14.0 mA/cm² above the band gap of 2.02 eV, of which a film 500 nm thick on a mirror, with no reflection at its front, absorbs 11.1 by direct transitions. With only the radiative loss of a perfect absorber with that gap, a film's efficiency would be 17.5%.", "Spin–orbit coupling, which is left out, narrows the band gap by 0.12 eV, but hardly changes the least direct one. The absorption at 589 nm could then be much stronger."]}, "run_times": {"this_property": ["HSE06 single point with band energies (10 atoms, 48 k-points, bands at 7 k-points): 66 s on 32 vCPUs (Intel Xeon).", "r²SCAN+rVV10 single point with independent-particle optics (10 atoms, 48 k-points, 134 bands, k·p interpolation between the k-points): 3.3 min on 4 vCPUs (Intel Xeon).", "r²SCAN+rVV10 single point with independent-particle optics (10 atoms, 48 k-points, 1 k-point for the optics, 22 empty bands): 2.3 min on 4 vCPUs (Intel Xeon).", "Together these used 58 vCPU-minutes."]}}